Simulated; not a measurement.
{"formula": "Li2NiP4O12", "space_group": "Cc", "property": "orbital make-up of the electronic states", "method": {"name": "r²SCAN+U (U = 2.4 eV on Ni), with Löwdin's projections of the states", "program": "our DFT code", "known_error": "In our tests on eleven compounds of Cr to Ni, VASP's U, which acts on other orbitals than our DFT code's, gave the d states 1 to 9 points more of the valence edge, in one made the lowest empty state another band's, and moved the d states' centre up by up to 0.4 eV and the anion's p down by up to 0.6 in the five where those were compared, while another choice of orbitals often changes a share by 10 to 60% of itself."}, "notes": ["Our DFT code projects the states on free atoms' orbitals, made orthogonal by Löwdin's method, and our own script averages over energy, so counts and shares are approximate.", "A shell's centre is the mean energy of the middle 80% of its filled states, over all its element's atoms, and its marks are the means around their 10% and 90% points. Its count includes its share of the bonds, so a formally empty shell has one too.", "Energies are from the valence-band top, and states are counted down to −12 eV. A shell may have gaps between its marks, so its centre is a mean and needn't be a level. Weight in a distant band can pull a mark far out, and the centre too.", "The U lowers the filled states of the shell that it acts on and raises the empty ones, so these figures depend on its size.", "The shares of the highest filled and the lowest empty state are means over any states that are degenerate with them. Those within 0.3 eV can differ, since a flatter band nearby can outweigh that state.", "The rest of the states lies in shells that aren't named, such as most elements' outer s, or in no orbital, as between the atoms. Most metals' empty p shells aren't projected on, so their neighbours' counts and shares take in part of that weight.", "The remaining notes are on the crystal's structure and ground state.", "In our tests on oxides of divalent Mn or Ni, the gap in r²SCAN with a U was mostly too narrow, by up to 1.8 eV.", "r²SCAN+U can choose the wrong magnetic order, or give one to a crystal that really has none."], "caution": "Some of these results are doubtful; see the notes after them.", "structure": {"cell": {"a": 9.393, "b": 13.943, "c": 7.812, "beta": 108.12}, "sites": [["Li", "4a", 0, 0.1292, 0], ["Li", "4a", 0.0481, 0.2396, 0.7435], ["Ni", "4a", 0.3289, 0.128, 0.0042], ["P", "4a", 0.0076, 0.217, 0.3328], ["P", "4a", 0.2086, 0.0782, 0.5776], ["P", "4a", 0.216, 0.3096, 0.174], ["P", "4a", 0.4724, 0.0716, 0.442], ["O", "4a", 0.0865, 0.1159, 0.4017], ["O", "4a", 0.1307, 0.4053, 0.0867], ["O", "4a", 0.1446, 0.2845, 0.3276], ["O", "4a", 0.1759, 0.2305, 0.0344], ["O", "4a", 0.1912, 0.0289, 0.0714], ["O", "4a", 0.1935, 0.1322, 0.7365], ["O", "4a", 0.3608, 0.11, 0.5455], ["O", "4a", 0.3748, 0.3365, 0.2613], ["O", "4a", 0.4059, 0.3045, 0.6515], ["O", "4a", 0.4561, 0.2415, 0.9797], ["O", "4a", 0.4581, 0.1316, 0.2784], ["O", "4a", 0.4584, 0.0341, 0.9229]], "relaxed_in": "r²SCAN+U (U = 2.4 eV on Ni)", "starting_structure": "a calculated one from the Alexandria database"}, "values": {"filled_shells": {"Ni 3d": {"electrons_per_atom": 8.2, "centre_eV": -1.71, "lower_mark_eV": -4.6, "upper_mark_eV": -0.2}, "P 3p": {"electrons_per_atom": 1.1, "centre_eV": -5.84, "lower_mark_eV": -10.1, "upper_mark_eV": -1.9}, "O 2p": {"electrons_per_atom": 5.1, "centre_eV": -3.03, "lower_mark_eV": -7.3, "upper_mark_eV": -0.6}}, "shares_within_0.3_eV_of_the_valence_band_top_percent": {"O 2p": 61, "Ni 3d": 35, "P 3p": 1, "the rest": 3}, "shares_within_0.3_eV_of_the_conduction_band_bottom_percent": {"Ni 3d": 86, "O 2p": 7, "P 3p": 2, "the rest": 5}, "shares_of_the_highest_filled_state_percent": {"O 2p": 76, "Ni 3d": 20, "P 3p": 1, "the rest": 3}, "shares_of_the_lowest_empty_state_percent": {"Ni 3d": 86, "O 2p": 6, "P 3p": 3, "the rest": 5}, "other_spins_edge_below_the_valence_band_top_eV": 0.16, "other_spins_edge_above_the_conduction_band_bottom_eV": 1.12, "top_and_bottom_have_opposite_spins": true}, "ground_state": {"method": "r²SCAN+U", "program": "our DFT code", "energy_above_hull_meV_per_atom": 21, "magnetic_order": "ferromagnetic", "kind_of_order_is_decided_in_this_method": false}, "notes_on_the_results": {"notes": ["What a shell has below the lowest energy that is counted, as in the 2s bands of N, O and F, is left out, so its count can be short. That limit may run through a band here, so the marks and centres of P 3p may depend on it.", "The remaining notes are on the crystal's structure and ground state.", "The magnetic order is undecided, since the lowest states are too close to rank with confidence.", "The gap depends on the order: in r²SCAN+U and on the same k-points, another state, with opposed spins and no net moment, has a gap that is 0.06 eV wider."]}, "run_times": {"this_property": ["Our DFT code, r²SCAN+U single point with density of states (38 atoms, 4×4×4 k-mesh, 8×8×8 k-mesh for the density of states, spin-polarised): 14 min on 16 vCPUs (Intel Xeon)."]}}